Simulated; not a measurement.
{"material": "amorphous SiO₂/largely crystalline HfO₂ with an oxide layer of 75% Na and 25% Ga", "family": "dipole layers between amorphous silica and largely crystalline hafnia", "design": {"dopant": "Ga", "codopant": "Na", "share": 75}, "added_cations_1e14_per_cm2": {"Ga": 1.81, "Na": 5.44}, "method": "Learned potentials made this structure. NEP89 quenched the two films, and PET-MAD relaxed them, and then, with every mass set to 25 u, melted the middle of the stack at 5000 K, held it at 3200 K for 4.5 ps, cooled it to 1400 K in 9 ps and then to 100 K, and relaxed it. r²SCAN at 500 eV (PAW, Γ point, dipole correction) then relaxed it for up to 12 steps, towards 0.12 eV/Å. Atoms tagged 0 stayed where the potentials put them, and those tagged 2 moved as one body. The undoped stacks' and crystalline oxides' values were calculated beforehand in the DFT code, with the same PAW files. A threshold shift is the vacuum step of a blank, which is the same stack with a layer of HfO₂, less this stack's.", "check_against_measurements": "This method missed its check: for six elements, differences between mean shifts were 0.32 V off, where 0.25 was allowed and predicting no change gives 0.44. That supports a large change's direction, and not its size. The other quantities are unchecked. No measured shift was compared for Ga. No measured shift was compared for Na.", "limits": "There is no silicon channel, gate metal or fixed charge, and the layer was put at the interface by hand. The potentials have no explicit long-range electrostatics. PET-MAD's energies favour large dipoles more than r²SCAN's do, so it probably exaggerates differences between layers. The slab's free faces can set its gap. The melt's height is fixed by an assumed volume for each oxide, which the added thickness mostly repeats.", "note": "This is one small glass. Its step scatters from glass to glass by 0.6 to 1.2 V, depending on the layer, so only the mean of many is a prediction. A state's shares are as the DFT code divides it among the atoms, and another division would give other shares.", "zero_of_the_shifts": "The blank only adds HfO₂ to HfO₂, which should shift nothing, yet its vacuum step lies 0.26 ± 0.05 V from that of the stack with no layer, for an unknown cause. So the zero of these shifts is unsure by about that much, and those from the blank were mostly more negative than the measured ones.", "threshold_shift_of_all_cells_V": {"mean": -1.174, "standard_error": 0.081, "cells": 125, "mean_from_the_stack_with_no_layer": -0.91}, "r2SCAN": {"vacuum_step_hafnia_less_silica_eV": 0.456, "slab_gap_eV": 3.032, "highest_filled_state_shares": {"Si": 0.0, "O": 0.93, "Hf": 0.06, "Na": 0.02, "Ga": 0.0}, "lowest_empty_state_shares": {"Si": 0.1, "O": 0.52, "Hf": 0.0, "Na": 0.03, "Ga": 0.34}, "threshold_shift_V": -1.722, "largest_force_left_eV_per_angstrom": 0.15, "dopants": {"Ga": {"effective_coordination_number": 3.36, "oxygen_bond_angstrom": 1.813, "share_of_its_oxygens_on_Si": 0.43, "share_of_its_oxygens_on_Hf": 0.57}, "Na": {"effective_coordination_number": 4.11, "oxygen_bond_angstrom": 2.385, "share_of_its_oxygens_on_Si": 0.6, "share_of_its_oxygens_on_Hf": 0.52}}, "Si_O_Si_bridges": 43, "oxygens_on_one_Si": 10, "O_O_bonds": 0}, "structure_from_the_learned_potentials": {"cell_angstrom": [10.5, 10.5, 28.0], "elements": "Si O Si O O O O O O Si O O Si O O O Si O O O Si O O O Si O O O O O Si O Si Si Si Si Si Si O O O O O Si Si O O O Si O O Si O Si Si O O Si O Si O O O O Si O O O O O Si O O O O Hf O O O O Hf O O Hf O Hf Hf O O O O O Hf O Hf O Hf O Hf Hf Hf O Hf O Hf O Hf O Hf O O Hf O O Hf O Hf O O O O O O Hf Hf Hf Hf O O O O Hf O O O O O O O O O Hf O O Na O O Na O Na O Ga Ga Na Na O O Na", "tags": "11010110011110111000000011111010111100011100100100101001100110111001000112222112122212121111211211121212221122211211221112111221122222221111221211111111111111", "positions_angstrom": [[6.27, 2.245, 14.393], [6.472, 0.63, 14.196], [9.562, 9.841, 6.418], [10.254, 7.8, 11.549], [8.583, 8.67, 5.81], [9.272, 3.408, 9.959], [2.695, 1.569, 12.47], [3.155, 3.699, 7.973], [9.185, 4.072, 5.714], [3.53, 5.391, 11.469], [3.244, 0.395, 9.876], [10.234, 10.31, 10.674], [8.282, 8.018, 9.354], [2.905, 9.26, 7.706], [4.342, 8.538, 9.856], [6.644, 3.48, 10.293], [3.032, 9.355, 9.322], [1.441, 1.63, 7.409], [7.373, 2.01, 5.893], [2.531, 6.176, 7.423], [7.741, 3.559, 6.344], [5.068, 5.57, 7.703], [2.299, 7.861, 5.483], [6.284, 1.317, 8.164], [3.644, 0.8, 11.501], [1.33, 3.131, 9.731], [9.851, 8.292, 9.04], [4.879, 4.527, 11.74], [8.297, 0.054, 12.47], [8.574, 0.166, 7.435], [8.645, 0.066, 10.922], [7.752, 3.458, 8.0], [4.498, 8.277, 11.501], [7.862, 2.817, 9.482], [5.725, 3.161, 11.567], [7.782, 10.216, 13.986], [7.122, 0.737, 6.908], [2.515, 6.272, 5.806], [0.587, 4.054, 7.429], [4.063, 9.769, 12.077], [4.969, 1.732, 11.203], [3.382, 5.493, 9.834], [2.121, 0.061, 5.505], [1.067, 1.28, 5.84], [9.436, 6.383, 11.34], [4.037, 5.784, 5.329], [10.129, 0.573, 5.506], [1.763, 8.702, 10.048], [3.575, 5.255, 8.258], [0.416, 9.106, 6.93], [6.58, 2.931, 12.907], [7.108, 8.424, 6.509], [0.049, 5.312, 10.94], [5.492, 5.781, 6.143], [1.964, 9.177, 6.38], [7.829, 9.267, 10.301], [6.009, 7.873, 11.785], [1.657, 3.068, 8.145], [7.347, 8.009, 8.069], [0.132, 3.67, 10.754], [8.284, 6.631, 10.181], [6.373, 9.893, 6.35], [2.434, 4.732, 12.395], [0.185, 3.034, 12.204], [0.201, 8.79, 10.338], [0.985, 2.749, 5.131], [1.237, 5.369, 5.258], [8.017, 1.295, 10.119], [6.233, 7.219, 5.877], [6.572, 4.59, 5.817], [0.334, 4.105, 5.828], [8.512, 6.145, 12.677], [0.248, 9.966, 17.792], [2.425, 8.118, 21.049], [0.662, 3.185, 22.864], [4.174, 7.004, 21.335], [5.919, 5.598, 20.85], [8.022, 4.56, 18.046], [4.13, 1.236, 19.159], [7.678, 0.378, 22.8], [6.039, 0.217, 18.687], [4.17, 3.189, 22.862], [0.668, 0.376, 22.806], [4.167, 1.754, 21.337], [0.968, 1.595, 14.567], [0.674, 7.002, 21.342], [2.32, 5.465, 18.763], [7.665, 3.187, 22.86], [0.47, 4.647, 17.875], [0.476, 4.568, 14.59], [0.947, 9.153, 15.451], [5.635, 3.835, 17.643], [9.416, 4.337, 22.437], [0.736, 1.456, 19.288], [9.435, 5.9, 18.604], [2.412, 0.341, 20.852], [9.343, 0.582, 18.762], [5.837, 6.645, 16.963], [0.122, 0.473, 15.846], [2.416, 4.336, 22.437], [2.339, 0.324, 18.66], [5.917, 2.869, 21.042], [0.884, 8.114, 17.114], [4.166, 5.628, 22.803], [0.664, 1.751, 21.335], [4.18, 8.437, 22.864], [6.094, 5.581, 18.549], [3.045, 3.803, 18.192], [5.919, 4.338, 22.431], [7.673, 8.437, 22.861], [5.924, 8.121, 21.04], [4.156, 7.787, 17.052], [5.233, 9.232, 17.805], [9.417, 5.597, 20.856], [4.023, 2.643, 16.844], [5.927, 1.412, 17.099], [9.427, 9.59, 22.433], [9.427, 8.119, 21.048], [4.784, 2.486, 14.898], [2.566, 8.872, 18.086], [7.659, 6.79, 19.239], [0.678, 8.434, 22.869], [3.847, 8.206, 15.247], [7.462, 2.784, 17.284], [1.698, 3.17, 13.628], [7.669, 1.753, 21.331], [5.926, 9.586, 22.432], [4.144, 6.463, 19.05], [0.721, 6.875, 19.234], [5.921, 0.344, 20.85], [7.665, 5.63, 22.809], [7.673, 7.004, 21.336], [4.17, 0.378, 22.805], [2.415, 2.865, 21.052], [9.422, 0.344, 20.845], [2.41, 5.593, 20.854], [2.201, 6.42, 16.852], [7.442, 2.94, 15.272], [7.86, 9.814, 18.478], [9.328, 1.721, 17.092], [0.668, 5.626, 22.814], [2.425, 9.587, 22.437], [7.636, 1.794, 19.197], [9.416, 2.872, 21.043], [4.177, 1.57, 7.838], [2.616, 1.117, 16.869], [7.443, 8.629, 14.201], [2.549, 6.704, 14.189], [3.609, 6.99, 11.952], [7.527, 8.241, 16.874], [9.62, 7.168, 17.103], [7.296, 7.454, 12.911], [1.258, 4.609, 16.22], [8.939, 3.954, 13.808], [5.971, 10.496, 9.842], [8.92, 0.024, 15.031], [2.7, 3.681, 15.53], [3.189, 10.31, 14.743]]}, "structure_after_r2SCAN": {"cell_angstrom": [10.5, 10.5, 28.0], "elements": "Si O Si O O O O O O Si O O Si O O O Si O O O Si O O O Si O O O O O Si O Si Si Si Si Si Si O O O O O Si Si O O O Si O O Si O Si Si O O Si O Si O O O O Si O O O O O Si O O O O Hf O O O O Hf O O Hf O Hf Hf O O O O O Hf O Hf O Hf O Hf Hf Hf O Hf O Hf O Hf O Hf O O Hf O O Hf O Hf O O O O O O Hf Hf Hf Hf O O O O Hf O O O O O O O O O Hf O O Na O O Na O Na O Ga Ga Na Na O O Na", "tags": "11010110011110111000000011111010111100011100100100101001100110111001000112222112122212121111211211121212221122211211221112111221122222221111221211111111111111", "positions_angstrom": [[6.293, 2.021, 14.357], [6.522, 0.404, 14.157], [9.562, 9.841, 6.418], [10.248, 7.646, 11.493], [8.583, 8.67, 5.81], [9.283, 3.142, 9.886], [2.678, 1.367, 12.571], [3.155, 3.699, 7.973], [9.185, 4.072, 5.714], [3.551, 5.304, 11.469], [3.192, 0.304, 9.936], [10.234, 10.188, 10.621], [8.288, 7.904, 9.344], [2.905, 9.26, 7.706], [4.325, 8.461, 9.835], [6.597, 3.329, 10.242], [3.012, 9.29, 9.316], [1.441, 1.63, 7.409], [7.373, 2.01, 5.893], [2.531, 6.176, 7.423], [7.741, 3.559, 6.344], [5.068, 5.57, 7.703], [2.299, 7.861, 5.483], [6.284, 1.317, 8.164], [3.622, 0.676, 11.541], [1.357, 3.067, 9.723], [9.848, 8.17, 8.995], [4.947, 4.494, 11.753], [8.391, -0.108, 12.495], [8.574, 0.166, 7.435], [8.655, -0.058, 10.937], [7.752, 3.458, 8.0], [4.495, 8.161, 11.477], [7.821, 2.648, 9.429], [5.716, 3.08, 11.572], [7.856, 9.999, 13.991], [7.122, 0.737, 6.908], [2.515, 6.272, 5.806], [0.587, 4.054, 7.429], [4.145, 9.669, 12.071], [4.852, 1.718, 11.157], [3.446, 5.456, 9.831], [2.121, 0.061, 5.505], [1.067, 1.28, 5.84], [9.407, 6.234, 11.287], [4.037, 5.784, 5.329], [10.129, 0.573, 5.506], [1.755, 8.582, 10.014], [3.575, 5.255, 8.258], [0.416, 9.106, 6.93], [6.567, 2.727, 12.869], [7.108, 8.424, 6.509], [-0.016, 5.155, 10.836], [5.492, 5.781, 6.143], [1.964, 9.177, 6.38], [7.855, 9.12, 10.335], [5.996, 7.694, 11.703], [1.657, 3.068, 8.145], [7.347, 8.009, 8.069], [0.102, 3.517, 10.714], [8.269, 6.494, 10.113], [6.373, 9.893, 6.35], [2.438, 4.519, 12.243], [0.17, 2.896, 12.16], [0.192, 8.663, 10.299], [0.985, 2.749, 5.131], [1.237, 5.369, 5.258], [7.938, 1.134, 10.144], [6.233, 7.219, 5.877], [6.572, 4.59, 5.817], [0.334, 4.105, 5.828], [8.492, 5.975, 12.611], [0.266, 9.715, 17.706], [2.44, 7.877, 20.92], [0.677, 2.943, 22.735], [4.189, 6.763, 21.207], [5.935, 5.357, 20.721], [8.043, 4.326, 17.931], [4.119, 1.035, 18.946], [7.693, 0.136, 22.672], [6.066, -0.046, 18.56], [4.185, 2.947, 22.733], [0.684, 0.134, 22.678], [4.183, 1.512, 21.208], [0.664, 1.66, 14.518], [0.689, 6.76, 21.213], [2.356, 5.279, 18.663], [7.681, 2.946, 22.731], [0.521, 4.472, 17.718], [0.581, 4.561, 14.462], [0.991, 8.915, 15.345], [5.658, 3.578, 17.554], [9.432, 4.096, 22.308], [0.746, 1.214, 19.162], [9.455, 5.666, 18.479], [2.428, 0.1, 20.723], [9.36, 0.34, 18.646], [5.844, 6.378, 16.827], [0.248, 0.295, 15.771], [2.431, 4.095, 22.308], [2.333, 0.077, 18.537], [5.933, 2.628, 20.913], [0.88, 7.895, 17.03], [4.182, 5.387, 22.674], [0.679, 1.51, 21.206], [4.195, 8.195, 22.735], [6.114, 5.354, 18.438], [3.064, 3.605, 18.108], [5.934, 4.097, 22.302], [7.689, 8.196, 22.733], [5.94, 7.88, 20.912], [4.182, 7.553, 16.873], [5.249, 9.009, 17.628], [9.432, 5.356, 20.728], [4.031, 2.403, 16.84], [5.965, 1.163, 16.984], [9.442, 9.348, 22.304], [9.443, 7.878, 20.92], [4.787, 2.178, 14.844], [2.601, 8.643, 17.945], [7.675, 6.556, 19.102], [0.694, 8.193, 22.74], [3.97, 8.052, 15.074], [7.498, 2.543, 17.214], [1.716, 3.046, 13.604], [7.684, 1.512, 21.202], [5.942, 9.345, 22.303], [4.172, 6.249, 18.926], [0.738, 6.67, 19.098], [5.936, 0.103, 20.721], [7.68, 5.388, 22.68], [7.689, 6.763, 21.208], [4.186, 0.136, 22.677], [2.43, 2.624, 20.923], [9.438, 0.103, 20.717], [2.425, 5.352, 20.725], [2.26, 6.244, 16.717], [7.468, 2.733, 15.199], [7.873, 9.569, 18.373], [9.363, 1.491, 16.994], [0.683, 5.385, 22.685], [2.44, 9.346, 22.309], [7.652, 1.549, 19.078], [9.431, 2.63, 20.915], [4.476, 2.152, 8.868], [2.511, 0.88, 16.712], [7.433, 8.427, 14.14], [2.206, 7.189, 14.036], [3.561, 6.909, 11.941], [7.559, 7.991, 16.776], [9.625, 6.926, 16.971], [7.248, 7.246, 12.867], [1.37, 4.53, 16.085], [9.099, 3.636, 13.854], [6.002, 10.244, 9.717], [8.996, -0.276, 15.045], [2.732, 3.448, 15.458], [3.977, 10.276, 14.79]]}, "run_times": ["melt and quench of 2 cells with the learned potential PET-MAD, 64 runs (158 atoms): 2,685 to 6,241 s each on 4 vCPUs (AMD EPYC, Intel Xeon).", "r²SCAN relaxation, 125 runs (158 atoms): 138 to 780 s each on 16 vCPUs (AMD EPYC, Intel Xeon).", "HSE06 single point, 4 runs (158 atoms): 514 to 1,085 s each on 16 vCPUs (AMD EPYC, Intel Xeon)."]}